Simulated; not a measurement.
{"formula": "Ag2InAl2", "space_group": "P4/mbm", "property": "Bader charges", "method": {"name": "r²SCAN, with Bader's analysis of the density", "program": "our DFT code", "known_error": "In our tests on over 100 crystals, our DFT code's and VASP's mean charges of an element differed by 0.01 e in the median, and by about 0.3 e at most, in perchlorates, where our DFT code's match a calculation with all the electrons."}, "notes": ["A Bader charge is not an oxidation state: in a salt it's usually smaller, and in an alloy it also counts how the atoms share the space.", "Our own script averages the atoms' charges, and gives any maximum of the density on a bond between two like atoms of a non-metal or metalloid to those atoms.", "Electrons between the atoms, as in an electride, count as an atom's unless the density has a maximum there."], "structure": {"cell": {"a": 8.223, "c": 2.796}, "sites": [["Ag", "4g", 0.1737, 0.6737, 0], ["In", "2b", 0, 0, 0.5], ["Al", "4h", 0.3783, 0.8783, 0.5]], "relaxed_in": "r²SCAN", "starting_structure": "a calculated one from the Alexandria database"}, "values": {"mean_charges_e": {"Ag": -0.75, "In": 0.19, "Al": 0.66}, "mean_basin_volumes_Å3": {"Ag": 21.7, "In": 22.6, "Al": 14.3}}, "ground_state": {"method": "r²SCAN", "program": "our DFT code", "energy_above_hull_meV_per_atom": 112, "magnetic_order": "none"}, "run_times": {"this_property": ["Our DFT code, r²SCAN single point with Bader charges (10 atoms, 450 k-points): 31 s on 4 vCPUs (Intel Xeon)."]}}